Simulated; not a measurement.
{"formula": "C12H30CdI10N6O6", "space_group": "P-1", "property": "Bader charges", "method": {"name": "r²SCAN+rVV10, with Bader's analysis of the density", "program": "our DFT code", "known_error": "In our tests on over 100 crystals, our DFT code's and VASP's mean charges of an element differed by 0.01 e in the median, and by about 0.3 e at most, in perchlorates, where our DFT code's match a calculation with all the electrons."}, "notes": ["Sites are numbered by element in the order of the structure's list, and are given only where an element's atoms differ by 0.05 e or more.", "A Bader charge is not an oxidation state: in a salt it's usually smaller, and in an alloy it also counts how the atoms share the space.", "Our own script averages the atoms' charges, and gives any maximum of the density on a bond between two like atoms of a non-metal or metalloid to those atoms.", "The values leave out spin–orbit coupling.", "The remaining notes are on the crystal's structure and ground state.", "With spin–orbit coupling a gap in r²SCAN+rVV10 is usually too narrow, so it needn't be nearer the real one than the gap without."], "caution": "The crystal's structure or ground state is in some doubt; see the notes after the results.", "structure": {"cell": {"a": 7.461, "b": 11.9, "c": 12.228, "alpha": 65.61, "beta": 82.36, "gamma": 72.14}, "sites": [["N", "2i", 0.0352, 0.7233, 0.2661], ["N", "2i", 0.1402, 0.8271, 0.8166], ["N", "2i", 0.4995, 0.1073, 0.0504], ["H", "2i", 0.0588, 0.637, 0.3359], ["H", "2i", 0.057, 0.6161, 0.8713], ["H", "2i", -0.0323, 0.3954, 0.9778], ["H", "2i", 0.1365, 0.7409, 0.2013], ["H", "2i", 0.1685, 0.3284, 0.0701], ["H", "2i", 0.1582, 0.9157, 0.7912], ["H", "2i", 0.2296, 0.3086, 0.5758], ["H", "2i", 0.2197, 0.7685, 0.777], ["H", "2i", 0.2211, 0.1632, 0.572], ["H", "2i", 0.2863, 0.2638, 0.8722], ["H", "2i", 0.3919, 0.1593, 0.6602], ["H", "2i", 0.3593, 0.1145, 0.0612], ["H", "2i", 0.4302, 0.3691, 0.8355], ["H", "2i", 0.409, 0.957, 0.8827], ["H", "2i", 0.4774, 0.26, 0.7666], ["Cd", "1a", 0, 0, 0], ["C", "2i", 0.0067, 0.7934, 0.8953], ["C", "2i", 0.0189, 0.3367, 0.0697], ["C", "2i", 0.1151, 0.1827, 0.7333], ["C", "2i", 0.2472, 0.2068, 0.6294], ["C", "2i", 0.4344, 0.8225, 0.0527], ["C", "2i", 0.4292, 0.2722, 0.8504], ["O", "2i", 0.0964, 0.1331, 0.0568], ["O", "2i", 0.1488, 0.0725, 0.8182], ["O", "2i", 0.2612, 0.8324, 0.0705], ["I", "1e", 0.5, 0.5, 0], ["I", "1h", 0.5, 0.5, 0.5], ["I", "2i", 0.1357, 0.5827, 0.6091], ["I", "2i", 0.2188, 0.8728, 0.4559], ["I", "2i", 0.3108, 0.1049, 0.3486], ["I", "2i", 0.3768, 0.3958, 0.2501]], "relaxed_in": "r²SCAN+rVV10", "starting_structure": "a measured one from the Crystallography Open Database"}, "values": {"mean_charges_e": {"N": -1.33, "H": 0.23, "Cd": 1.44, "C": 0.73, "O": -1.27, "I": -0.15}, "charges_of_unlike_sites_e": {"H1": 0.46, "H2": 0.05, "H3": 0.06, "H4": 0.51, "H5": 0.06, "H6": 0.49, "H7": 0.05, "H8": 0.46, "H9": 0.08, "H10": 0.05, "H11": 0.05, "H12": 0.5, "H13": 0.08, "H14": 0.48, "H15": 0.06, "C1": 1.52, "C2": -0.04, "C3": 1.5, "C4": -0.05, "C5": 1.51, "C6": -0.05, "I1": -0.02, "I2": -0.01, "I3": -0.29, "I4": -0.1, "I5": -0.1, "I6": -0.27}, "mean_basin_volumes_Å3": {"N": 17.4, "H": 5.3, "Cd": 14.5, "C": 7.9, "O": 16.3, "I": 46.2}}, "ground_state": {"method": "r²SCAN+rVV10", "program": "our DFT code", "energy_above_hull_meV_per_atom": 126, "magnetic_order": "none"}, "notes_on_the_results": {"notes": ["The remaining notes are on the crystal's structure and ground state.", "The ground state's band edges weren't searched for again with spin–orbit coupling, so its gap with that may be too wide.", "In our tests on crystals of molecules, so narrow a gap in r²SCAN+rVV10 was typically 25 to 40% narrower than HSE06's, which may itself be too narrow."]}, "run_times": {"this_property": ["Our DFT code, r²SCAN+rVV10 single point with Bader charges (65 atoms, 48 k-points): 33 s on 16 vCPUs (AMD EPYC)."]}}